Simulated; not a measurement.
{"formula": "MnGa4O8", "space_group": "C2/m", "property": "electric field gradients and quadrupole couplings", "method": {"name": "r²SCAN+U (U = 1.7 eV on Mn)", "program": "dft", "known_error": "In our tests on 74 crystals, none a known magnet or with a U, 83 quadrupole couplings lay typically 10% from the measured ones, but small ones can be far off, and in four salts with nearly degenerate d orbitals Fe's Mössbauer splittings were mostly 1.6 to 3 times too large."}, "notes": ["The gradients are for atoms at rest. Vzz is the tensor's principal value of largest size. A coupling is the size of eQVzz/h, for the isotope's tabulated quadrupole moment Q (Stone, IAEA, INDC(NDS)-0833, 2021). A site's number counts its element's sites in the structure's order.", "The gradients are those of the magnetic state, whose order, uneven filling of the orbitals or slight distortion can give a site a gradient or an asymmetry that the structure's symmetry forbids. Where it makes a site's atoms differ, the largest is given. An NQR line leaves out the hyperfine field of that order, which would split it.", "The remaining notes are on the crystal's structure and ground state.", "In our tests on oxides, the gap in r²SCAN with a U missed measured ones by 0.5 eV on average, and was about as often too wide as too narrow.", "r²SCAN+U can choose the wrong magnetic order, or give one to a crystal that really has none."], "caution": "The crystal's structure or ground state is in some doubt; see the notes after the results.", "structure": {"cell": {"a": 12.173, "b": 3, "c": 9.39, "beta": 124.56}, "sites": [["Mn", "2a", 0, 0, 0], ["Ga", "4i", 0.2415, 0, 0.6395], ["Ga", "4i", 0.4647, 0, 0.2835], ["O", "4i", 0.1104, 0, 0.6968], ["O", "4i", 0.1601, 0, 0.2186], ["O", "4i", 0.3543, 0, 0.5368], ["O", "4i", 0.4398, 0, 0.07]], "relaxed_in": "r²SCAN+U (U = 1.7 eV on Mn)", "starting_structure": "a calculated one, made by putting other elements into a structure from the Materials Project or the Crystallography Open Database and relaxing it with the learned potential PET-OMat"}, "values": {"sites": {"Mn": {"Vzz_1e21_V_per_m2": -7.02, "asymmetry": 0.26, "isotope": "55Mn", "quadrupole_coupling_size_MHz": 56.0, "highest_NQR_line_MHz": 16.6}, "Ga1": {"Vzz_1e21_V_per_m2": -3.36, "asymmetry": 0.47, "Vzz_axis": "along b", "isotope": "69Ga", "quadrupole_coupling_size_MHz": 13.9, "highest_NQR_line_MHz": 7.21}, "Ga2": {"Vzz_1e21_V_per_m2": -1.34, "asymmetry": 0.44, "Vzz_axis": "along b", "isotope": "69Ga", "quadrupole_coupling_size_MHz": 5.54, "highest_NQR_line_MHz": 2.86}, "O1": {"Vzz_1e21_V_per_m2": -10.2, "asymmetry": 0.05, "isotope": "17O", "quadrupole_coupling_size_MHz": 6.32, "highest_NQR_line_MHz": 1.9}, "O2": {"Vzz_1e21_V_per_m2": -8.95, "asymmetry": 0.5, "isotope": "17O", "quadrupole_coupling_size_MHz": 5.54, "highest_NQR_line_MHz": 1.59}, "O3": {"Vzz_1e21_V_per_m2": 4.1, "asymmetry": 0.28, "isotope": "17O", "quadrupole_coupling_size_MHz": 2.54, "highest_NQR_line_MHz": 0.75}, "O4": {"Vzz_1e21_V_per_m2": -10.0, "asymmetry": 0.08, "isotope": "17O", "quadrupole_coupling_size_MHz": 6.2, "highest_NQR_line_MHz": 1.86}}}, "ground_state": {"method": "r²SCAN+U", "program": "dft", "energy_above_hull_meV_per_atom": 4, "magnetic_order": "ferromagnetic", "kind_of_order_is_decided_in_this_method": false}, "notes_on_the_results": {"notes": ["By Löwdin's projections, Ga1's p orbital along the axis of Vzz holds 0.42 electrons, and the two across it 0.42 each on average; Ga2's p orbital along the axis of Vzz holds 0.41 electrons, and the two across it 0.41 each on average. These counts move charge from anions to cations, so they compare only between sites with like neighbours, and to about 0.03 electron. In our tests an imbalance of under 0.2 electron followed the gradient poorly.", "The remaining notes are on the crystal's structure and ground state.", "The magnetic order is undecided, since the lowest states are too close to rank with confidence."]}, "run_times": {"this_property": ["r²SCAN+U single point with electric field gradients (13 atoms, 320 k-points, spin-polarised): 25 s on 16 vCPUs (AMD EPYC).", "r²SCAN+U single point (13 atoms, 320 k-points, spin-polarised): 27 s on 16 vCPUs (AMD EPYC).", "Together these used 14 vCPU-minutes."]}}